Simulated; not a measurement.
{"series": "Ions by the loss of Me from SiMe₃₋ₙ(NMe2)ₙ, in the gas", "what_changes": "the number of Me ligands that NMe2 replaces, n", "about": "These values are gathered from the members' own records, and the series may have further members that aren't given here. A pair of members is compared in the methods that have both. The methods disagree on it if two put it in opposite orders, each by more than any stated margin, and it's otherwise too close to tell if one is within that margin. Signs are counted likewise. A percentage is null where the mean size is within the margin. Agreement between methods doesn't show that they're right.", "quantities": [{"quantity": "the threshold at 0 K of dissociative attachment, with the electron on what is lost, in eV", "methods_and_checks": ["A threshold is the least energy that an electron has to bring for the parts at rest, with no barrier or resonance calculated, and a negative one means that the step gives out energy. Single points in PySCF, in a triple-zeta basis with diffuse functions (quadruple zeta for CCSD(T)), on ωB97X-D3(BJ) structures, with a shared spin–orbit shift and, unless the value is vertical, zero-point energy. A member may never have been made. Each ion has the lowest form that any start reached. Other isomers weren't searched for, and may lie lower. Thresholds of attachment aren't checked against measurements."], "members": [{"member": "e⁻ + SiMe3 → SiMe2 + CH3⁻", "ωB97M-V": 2.52, "PBE0-D3(BJ)": 2.91, "r²SCAN-D4": 2.93, "B2GP-PLYP-D3(BJ)": 2.73, "CCSD(T)": 2.59}, {"member": "e⁻ + SiMe2(NMe2) → SiMe(NMe2) + CH3⁻", "ωB97M-V": 1.89, "PBE0-D3(BJ)": 2.24, "r²SCAN-D4": 2.24, "B2GP-PLYP-D3(BJ)": 2.07, "CCSD(T)": 1.93}, {"member": "e⁻ + SiMe(NMe2)2 → Si(NMe2)2 + CH3⁻", "ωB97M-V": 1.59, "PBE0-D3(BJ)": 1.94, "r²SCAN-D4": 1.93, "B2GP-PLYP-D3(BJ)": 1.76, "CCSD(T)": 1.64}], "agreement": {"margin": 0.05, "all methods": {"on_each_member's_sign": {"agree": 3, "disagree": 0}, "on_each_pair's_order": {"agree": 3, "disagree": 0}}, "PBE0-D3(BJ) against ωB97M-V": {"on_each_member's_sign": {"agree": 3, "disagree": 0}, "on_each_pair's_order": {"agree": 3, "disagree": 0}, "mean_difference": 0.363, "mean_absolute_difference_as_percent_of_the_mean_size": 18.2, "mean_absolute_difference_in_changes_between_members_as_percent_of_their_mean_size": 4.3}, "r²SCAN-D4 against ωB97M-V": {"on_each_member's_sign": {"agree": 3, "disagree": 0}, "on_each_pair's_order": {"agree": 3, "disagree": 0}, "mean_difference": 0.367, "mean_absolute_difference_as_percent_of_the_mean_size": 18.3, "mean_absolute_difference_in_changes_between_members_as_percent_of_their_mean_size": 7.5}, "B2GP-PLYP-D3(BJ) against ωB97M-V": {"on_each_member's_sign": {"agree": 3, "disagree": 0}, "on_each_pair's_order": {"agree": 3, "disagree": 0}, "mean_difference": 0.187, "mean_absolute_difference_as_percent_of_the_mean_size": 9.3, "mean_absolute_difference_in_changes_between_members_as_percent_of_their_mean_size": 4.3}, "CCSD(T) against ωB97M-V": {"on_each_member's_sign": {"agree": 3, "disagree": 0}, "on_each_pair's_order": {"agree": 3, "disagree": 0}, "mean_difference": 0.0533, "mean_absolute_difference_as_percent_of_the_mean_size": 2.7, "mean_absolute_difference_in_changes_between_members_as_percent_of_their_mean_size": 3.2}}}, {"quantity": "the threshold at 0 K of dissociative ionisation, in eV", "methods_and_checks": ["A threshold is the least energy that an electron has to bring for the parts at rest, with no barrier or resonance calculated, and a negative one means that the step gives out energy. Single points in PySCF, in a triple-zeta basis with diffuse functions (quadruple zeta for CCSD(T)), on ωB97X-D3(BJ) structures, with a shared spin–orbit shift and, unless the value is vertical, zero-point energy. A member may never have been made. Each ion has the lowest form that any start reached. Other isomers weren't searched for, and may lie lower. The check that follows covers only the members that are marked as within it. On 16 measured thresholds of dissociative ionisation (of halomethanes, three hydrides and three carbonyls), ωB97M-V is off by a mean of 0.25 eV (2.1%), which passes the limit of 3% that was set beforehand, as do its trends."], "members": [{"member": "e⁻ + SiMe3 → SiMe2⁺ + CH3 + 2 e⁻", "ωB97M-V": 10.32, "PBE0-D3(BJ)": 10.4, "r²SCAN-D4": 10.28, "B2GP-PLYP-D3(BJ)": 10.32, "CCSD(T)": 10.49}, {"member": "e⁻ + SiMe(NMe2)2 → Si(NMe2)2⁺ + CH3 + 2 e⁻", "ωB97M-V": 9.2, "PBE0-D3(BJ)": 9.2, "r²SCAN-D4": 9.03, "B2GP-PLYP-D3(BJ)": 9.09, "CCSD(T)": 9.22}], "agreement": {"margin": 0.05, "all methods": {"on_each_member's_sign": {"agree": 2, "disagree": 0}, "on_each_pair's_order": {"agree": 1, "disagree": 0}}, "PBE0-D3(BJ) against ωB97M-V": {"on_each_member's_sign": {"agree": 2, "disagree": 0}, "on_each_pair's_order": {"agree": 1, "disagree": 0}, "mean_difference": 0.04, "mean_absolute_difference_as_percent_of_the_mean_size": 0.4, "mean_absolute_difference_in_changes_between_members_as_percent_of_their_mean_size": 7.1}, "r²SCAN-D4 against ωB97M-V": {"on_each_member's_sign": {"agree": 2, "disagree": 0}, "on_each_pair's_order": {"agree": 1, "disagree": 0}, "mean_difference": -0.105, "mean_absolute_difference_as_percent_of_the_mean_size": 1.1, "mean_absolute_difference_in_changes_between_members_as_percent_of_their_mean_size": 11.6}, "B2GP-PLYP-D3(BJ) against ωB97M-V": {"on_each_member's_sign": {"agree": 2, "disagree": 0}, "on_each_pair's_order": {"agree": 1, "disagree": 0}, "mean_difference": -0.055, "mean_absolute_difference_as_percent_of_the_mean_size": 0.6, "mean_absolute_difference_in_changes_between_members_as_percent_of_their_mean_size": 9.8}, "CCSD(T) against ωB97M-V": {"on_each_member's_sign": {"agree": 2, "disagree": 0}, "on_each_pair's_order": {"agree": 1, "disagree": 0}, "mean_difference": 0.095, "mean_absolute_difference_as_percent_of_the_mean_size": 1.0, "mean_absolute_difference_in_changes_between_members_as_percent_of_their_mean_size": 13.4}}}]}